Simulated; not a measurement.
{"formula": "Ca4(CN2)N2", "space_group": "Pnma", "property": "Seebeck coefficient against doping and temperature", "of": {"carriers": "electrons"}, "method": {"name": "Boltzmann equation at a constant relaxation time, on HSE06's bands with spin–orbit coupling, as our own script fitted them to its levels and r²SCAN's", "program": "The DFT code and BoltzTraP2 26.3.1", "known_error": "In our only tests with gaps over 1 eV in r²SCAN, on three oxides and TiCoSb, whose gaps reach 2.2 eV, it fell short of all 14 measured coefficients, typically by a third. Our checks add no k-points between the lines that a note describes, so a value can occasionally be off by several times what they show, above all where many bands cross near an edge, as in a supercell."}, "notes": ["Each mass is that of one parabolic band with as many electrons and the same conductivity or Seebeck coefficient.", "The values without an axis are for grains of all orientations side by side.", "While one sign of carrier conducts, the coefficient depends on how the relaxation time changes with energy, and not on its length. The second set of values has scattering in proportion to the density of states, which in doped crystals missed measurements by more, nearly always falling short, and sometimes had the wrong sign.", "The highest power factor is sought among the dopings of 10¹⁷ to 10²¹ per cm³ that give the coefficient the carriers' own sign, and leave the Fermi level within 0.5 eV of the gap.", "Doping only moves the Fermi level in the static crystal's bands, which is crude at 10²¹ per cm³. Phonon drag and polarons are left out, and whether the crystal can be so doped or so heated isn't calculated.", "The remaining notes are on the crystal's structure and ground state.", "The gap in r²SCAN is typically 20 to 30% too narrow, by our tests."], "values": {"net_doping_per_cm3": [1e+18, 1e+19, 1e+20, 1e+21], "seebeck_coefficient_microvolt_per_K": {"300 K": [-416, -224, -77, -14], "600 K": [-510, -314, -139, -30], "900 K": [-566, -368, -183, -49]}, "seebeck_coefficient_with_scattering_by_density_of_states_microvolt_per_K": {"300 K": [-368, -179, -43, -4], "600 K": [-454, -259, -89, -4], "900 K": [-505, -308, -125, -5]}, "seebeck_coefficient_by_axis_microvolt_per_K": {"a": {"300 K": [-415, -223, -75, -4], "600 K": [-504, -308, -131, -9], "900 K": [-553, -355, -166, -27]}, "b": {"300 K": [-418, -226, -79, -25], "600 K": [-516, -320, -149, -48], "900 K": [-580, -384, -202, -70]}, "c": {"300 K": [-415, -223, -75, null], "600 K": [-505, -309, -132, null], "900 K": [-554, -356, -167, 5]}}, "conductivity_over_relaxation_time_1e18_per_ohm_m_s": {"300 K": [0.05, 0.5, 4.5, 26], "600 K": [0.046, 0.46, 4.3, 26], "900 K": [0.043, 0.42, 4.0, 24]}, "conductivity_over_relaxation_time_by_axis_1e18_per_ohm_m_s": {"a": {"300 K": [0.04, 0.39, 3.5, 13], "600 K": [0.036, 0.36, 3.2, 12], "900 K": [0.032, 0.31, 2.9, 12]}, "b": {"300 K": [0.063, 0.62, 5.8, 52], "600 K": [0.06, 0.59, 5.7, 51], "900 K": [0.057, 0.57, 5.6, 48]}, "c": {"300 K": [0.048, 0.47, 4.2, null], "600 K": [0.043, 0.43, 3.9, 14], "900 K": [0.038, 0.38, 3.5, 13]}}, "fermi_level_above_the_conduction_band_bottom_eV": {"300 K": [-0.06, 0.01, 0.13, 0.48], "600 K": [-0.18, -0.05, 0.11, 0.47], "900 K": [-0.32, -0.14, 0.08, 0.46]}, "conductivity_mass_in_electron_masses": {"300 K": [0.56, 0.57, 0.63, 1.1], "600 K": [0.61, 0.61, 0.66, 1.1], "900 K": [0.66, 0.67, 0.71, 1.2]}, "seebeck_mass_in_electron_masses": {"300 K": [0.55, 0.55, 0.57, 0.46], "600 K": [0.57, 0.57, 0.59, 0.5], "900 K": [0.58, 0.58, 0.59, 0.55]}, "highest_power_factor_over_relaxation_time_1e10_W_per_m_K2_s": {"300 K": 3.0, "600 K": 8.3, "900 K": 14}, "doping_at_that_power_factor_per_cm3": {"300 K": 3e+19, "600 K": 1e+20, "900 K": 2e+20}, "seebeck_coefficient_at_that_power_factor_microvolt_per_K": {"300 K": -137, "600 K": -134, "900 K": -150}, "gap_of_these_bands_eV": 2.79}, "structure": {"cell": {"a": 11.414, "b": 3.555, "c": 13.841}, "sites": [["Ca", "4c", 0.1133, 0.25, 0.1718], ["Ca", "4c", 0.1403, 0.25, 0.7605], ["Ca", "4c", 0.3764, 0.25, 0.8845], ["Ca", "4c", 0.3797, 0.25, 0.46], ["C", "4c", 0.3603, 0.25, 0.0873], ["N", "4c", 0.2332, 0.25, 0.3154], ["N", "4c", 0.2672, 0.25, 0.0423], ["N", "4c", 0.4543, 0.25, 0.1318], ["N", "4c", 0.5003, 0.25, 0.6167]], "relaxed_in": "r²SCAN", "starting_structure": "a calculated one from the Materials Project"}, "ground_state": {"method": "r²SCAN", "program": "dft", "energy_above_hull_meV_per_atom": 0, "magnetic_order": "none"}, "notes_on_the_results": {"notes": ["The bands are r²SCAN's, corrected by a fit to HSE06's own levels at 36 k-points. Near the edges the fit misses a point that is left out of it by about 5 meV, on average.", "The bands have a gap of 2.79 eV, against a gap of 2.15 eV in r²SCAN with spin–orbit coupling.", "The sums count the calculated bands' states within 1.2 eV of the band edges, with BoltzTraP2's limit on the Fermi function's argument (fd._FD_XMAX) set to 60. For the second set, our script finds the mean squared velocity at each energy in bins of 0.005 meV, on up to eight randomly shifted k-meshes.", "BoltzTraP2 interpolated the bands from 324 k-points that symmetry leaves distinct, and misses further points near the edges by about 1 meV. The crystal's lattice planes lie up to 13.8 Å apart, so each k-point near a band edge was put on a line of 16 across the zone, at right angles to those planes. As a check, the sums were repeated with lines of half as many, and with a Fourier series that is smoother from one line to the next, each time with other random shifts. That changes the given tables of Seebeck coefficients and conductivities by 5% or less, with a coefficient's size taken as at least 86 μV/K and at most 500. Any that it changes by over 5%, or doesn't give, is null, as is an axis's coefficient wherever its conductivity is. So is any mass or power factor that rests on one, or itself changes by over 10%, or whose best doping isn't settled."]}, "run_times": {"this_property": ["r²SCAN+SOC single point with band energies, 4 runs (36 atoms, 20 k-points): from 45 s (bands at 6 k-points) to 2.0 min (bands at 46 k-points) on 16 vCPUs (Intel Xeon), summing to 5.2 min.", "Gaussian-process model of a hybrid's correction to the bands, 3 runs: 2 s each on 4 vCPUs (AMD EPYC), summing to 6 s.", "HSE06+SOC single point with band energies, 5 runs (36 atoms, 10 k-points, bands at 6 k-points, light settings): 2.3 to 3.5 min each on 32 vCPUs (Intel Xeon), summing to 15 min.", "r²SCAN+SOC single point with band energies, 5 runs (36 atoms, 20 k-points, bands at 51 k-points): 2.0 to 4.0 min each on 16 vCPUs (Intel Xeon), summing to 16 min.", "BoltzTraP2, band interpolation and Boltzmann transport, 3 runs (36 atoms, 30 bands): from 12 s (175 irreducible k-points) to 22 s (324 irreducible k-points) on 4 vCPUs (AMD EPYC), summing to 53 s.", "Together these used 14 vCPU-hours."]}}